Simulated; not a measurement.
{"title": "On bare wurtzite ZnO(10-10), SOBr₂ hands one Br to one Zn atom, while the rest of it bonds to an O atom", "sort": "barrier of a ligand's transfer to an oxide", "process": "A model of a step in thermal atomic layer etching. Materials and reagents are varied systematically, so this pair needn't be a known or workable etch.", "equation": "O* + SOBr₂ → O–SOBr* + Br*", "notation": "A star marks what is bound to the surface. Each gas is the one written molecule, though some would condense or form dimers, as those of Al and Ga do strongly.", "surface": "bare wurtzite ZnO(10-10). The reacting atom is one of the top Zn atoms, chosen for its low coordination. It starts with 3 O as neighbours. Only paths that hand the ligand to that atom were searched.", "series": [{"series": "On oxides, SOBr₂ hands one Br to a metal atom, while the rest of it bonds to an O atom", "what_changes": "the surface", "here": "bare wurtzite ZnO(10-10)"}], "method": {"slab": "The slab was cut from the bulk crystal, with 4 bilayers, of which the lowest 2 are held. Its back is bare and relaxed. For this record DFT relaxed all but the 64 held atoms of the slab's 128 (Zn₆₄O₆₄), in a periodic cell of 12.23 by 12.23 Å at 116° (1.34 nm²) that is 27.5 Å high.", "dft": "Plane-wave PAW DFT, with a cutoff of 540 eV (around which the plane waves fade out), the Γ point alone, Gaussian smearing of 0.02 eV and a dipole correction. Each gas is one molecule in a box, at the same cutoff. Structures were converged on r²SCAN+rVV10's own forces, to 0.03 eV/Å unless a doubt says otherwise, by our optimiser, in which a learned potential only chooses the next point. Each energy is then a single point with a search for lower electronic states, magnetic ones included. The values in HSE06-D3(BJ), rev-vdW-DF2, RPBE and ωB97M-V are such single points on r²SCAN+rVV10's structures, and not those methods' own minima or saddles. RPBE has no dispersion term, so can put a state that dispersion binds, as it does a large adsorbed molecule, far too high.", "search": "Paths were searched with the potential PET-MAD (PET-MAD-S 1.6, learned from r²SCAN without spin), with D3(BJ) added. From 16 choices of reacting atoms it relaxed 333 poses with the bonds half made, tried to climb from 48 of them to saddles, and drove the bonds from 30 other starts, and found 41 paths, repeats included. The choices were of these sorts: S goes to a bridging O of the same Zn atom; S goes to a bridging O that isn't bonded to that Zn atom. 3 of the lowest paths were then tried in the DFT run that was kept. The record gives one that runs downhill from the gas if there is one, and otherwise the lowest, preferring those without side reactions. Each saddle has a negative curvature in DFT, and was followed down on both sides. A lower path, or another reaction altogether, may exist. The chosen path began with the reagent's centre already on the anion, so DFT also sought the way there, by drawing that bond apart.", "zero_point_terms": "They are harmonic, from the vibrations of 12 atoms at and around the reacting bonds, with all the others held.", "warnings": "The optimiser's points go through the program's interface for dynamics, which can warn of a trajectory's energy whenever the search jumps to an unrelated structure. A real change of electronic state at a given structure shows against its single point, and is then listed as a doubt."}, "known_errors": ["This sort of step hasn't been checked against measurements on surfaces.", "A search with twice the effort and another seed led DFT to a highest saddle or a product over 0.1 eV lower in 8 of 28 repeated cases (by up to 1.19 eV), and to another sort of outcome in 3. On bare oxides alone, it found a lower one in 4 of 7. A finer k-mesh changed 14 cases' energies by 0.003 eV on average (0.4% of their mean size), and by at most 0.01.", "Molecules and crystals passed our check of the changes between like cases, against measured or tabulated enthalpies, which include the vibrations that these energies lack. r²SCAN+rVV10's mean errors, with their shares of the enthalpies' mean size, were 0.17 eV (5%) for 19 sublimations of halides, 0.10 eV (9%) for 13 gaseous dimers and adducts, 0.31 eV (33%) for 9 gas reactions that each exchange two to four F for Cl (half of it from InF₃ alone) and 0.33 eV (35%) for 4 reactions that form gaseous acetylacetonates. In the first two groups its values mostly lie above the enthalpies. On r²SCAN+rVV10's structures the four shares were 4, 8, 50 and 52% in HSE06-D3(BJ); 11, 10, 39 and 46% in rev-vdW-DF2; 43, 42, 41 and 53% in RPBE; 4, 5, 35 and 24% in ωB97M-V.", "Energies are electronic ones, extrapolated to no smearing, with no zero-point, thermal or entropy terms and no spin–orbit coupling. They hold for this slab and coverage, and the slab's size wasn't varied for this case.", "Products in which the halogen has also taken the site of one of the surface's O weren't sought, so the series leave out the few that turned up. "], "doubts": ["Some of these results are doubtful; see the notes after them."], "reacting_bonds": {"site_and_mechanism": "S goes to a bridging O that isn't bonded to that Zn atom", "bonds_to_form": ["Br131–Zn115", "S129–O124"], "bonds_to_break": ["S129–Br131"]}, "outcome": "One saddle was found on the path.", "values": [{"quantity": "barrier, for a later part of the step, with further reactions", "definition": "The energy of the saddle less that of the path's start. It isn't that of the equation as written, since other bonds have changed too (in the path's start, Zn114–Br132 and Zn119–Br132 formed, and S129–Br132 parted).", "eV": {"r²SCAN+rVV10": 0.08, "HSE06-D3(BJ)": 0.08, "rev-vdW-DF2": 0.05, "RPBE": 0.05, "ωB97M-V": 0.07}, "agreement": "The slab's 4 methods with dispersion span 0.03 eV.", "zero_point_term_to_add_eV": {"r²SCAN+rVV10": 0.0}}, {"quantity": "saddle's energy from the gas, for a later part of the step", "definition": "The energy of the saddle less that of the reactants apart. It's negative where the saddle lies below the gas's level.", "eV": {"r²SCAN+rVV10": -3.11, "HSE06-D3(BJ)": -3.3, "rev-vdW-DF2": -2.69, "RPBE": -1.81, "ωB97M-V": -3.33}, "agreement": "The slab's 4 methods with dispersion agree on the sign, and span 0.64 eV, or 21% of r²SCAN+rVV10's value. RPBE, without dispersion, has the same sign as r²SCAN+rVV10.", "zero_point_term_to_add_eV": {"r²SCAN+rVV10": 0.02}}, {"quantity": "reaction energy, with further reactions", "definition": "The energy of the path's end less that of the reactants apart. It's negative where the step releases energy. The product is the minimum in which this path ends, and may not be the lowest. It isn't that of the equation as written, since other bonds have changed too (in the path's end, Zn114–Br132 and Zn119–Br132 formed, and S129–Br132 parted).", "eV": {"r²SCAN+rVV10": -3.11, "HSE06-D3(BJ)": -3.3, "rev-vdW-DF2": -2.69, "RPBE": -1.81, "ωB97M-V": -3.33}, "agreement": "The slab's 4 methods with dispersion agree on the sign, and span 0.64 eV, or 21% of r²SCAN+rVV10's value. RPBE, without dispersion, has the same sign as r²SCAN+rVV10.", "zero_point_term_to_add_eV": {"r²SCAN+rVV10": 0.02}}, {"quantity": "reaction energy to the lowest product found", "definition": "The same equation's energy, to the lowest product of a separate search over sites and conformers, which a learned potential proposed and DFT relaxed. No path to that product was calculated. This case's series take this value. Its route or site: S goes to a bridging O of the same Zn atom. In it Zn115 is bonded to O107, O110, O128 and Br131; O123 is bonded to S129, Zn99 and Zn102; S129 is bonded to O130, O123 and Br132; Br131 is bonded to Zn115 and Zn118.", "eV": {"r²SCAN+rVV10": -3.19, "HSE06-D3(BJ)": -3.36, "rev-vdW-DF2": -2.72, "RPBE": -1.8, "ωB97M-V": -3.4}, "agreement": "The slab's 4 methods with dispersion agree on the sign, and span 0.68 eV, or 21% of r²SCAN+rVV10's value. RPBE, without dispersion, has the same sign as r²SCAN+rVV10."}], "notes": ["In the potential, 14 of the 41 paths that were found reached the product with no saddle.", "The bond S129–O124 is already made at the path's start, so the reagent is chemically bound there. Any barrier on the way into that adduct is unknown.", "No rate is given, since the barrier or the vibrations that were calculated don't support one."], "states": {"about": "All of these are r²SCAN+rVV10's, unless a key names another method. An atom's number is its place in the cell, and a bonded neighbour is any atom within about 1.3 times the sum of the covalent radii, which at a saddle can be a mere contact. Energies count from the surface before the step, with any arriving gas far away. An imaginary wavenumber is from DFT's curvature along a direction that the optimiser's model gave, so its size is a lower limit. A slab's gap and edges are those of the whole thin slab at its k-points, surface states and underside included, so they aren't the material's own. Where a molecule has no bound empty level, its LUMO is a state of its box. The dipole is the whole cell's, and is positive where its positive end is on top.", "in_order": [{"state": "the surface before the step", "is": "a minimum", "bonded_neighbours_Å": {"Zn115": "O123 1.84, O107 1.91, O110 1.91", "O124": "Zn116 1.84, Zn99 1.91, Zn100 1.91"}, "bader_charges_e": {"Zn115": 1.25, "O124": -1.24}, "gap_eV": {"r²SCAN+rVV10": 1.26, "HSE06-D3(BJ)": 2.55}, "band_edges_from_the_vacuum_eV": {"r²SCAN+rVV10": {"highest_filled": -5.9, "lowest_empty": -4.64}, "HSE06-D3(BJ)": {"highest_filled": -6.71, "lowest_empty": -4.16}}, "dipole_e_Å": -0.02}, {"state": "the arriving gas", "is": "a molecule of SOBr₂", "lengths_Å": {"S129–Br131": 2.27}, "bonded_neighbours_Å": {"S129": "O130 1.44, Br131 2.27, Br132 2.27", "Br131": "S129 2.27"}, "bader_charges_e": {"S129": 1.52, "Br131": -0.16}, "homo_lumo_gap_eV": {"r²SCAN+rVV10": 3.63, "HSE06-D3(BJ)": 4.46}}, {"state": "the path's start", "is": "a minimum", "energy_eV": -3.2, "lengths_Å": {"Br131–Zn115": 4.67, "S129–O124": 1.53, "S129–Br131": 2.77}, "bonded_neighbours_Å": {"Zn115": "O123 1.85, O107 1.91, O110 1.91", "O124": "S129 1.53, Zn100 2.12, Zn99 2.15", "S129": "O130 1.44, O124 1.53", "Br131": "Zn116 2.34"}, "bader_charges_e": {"Zn115": 1.25, "O124": -1.34, "S129": 2.29, "Br131": -0.44, "sum over the atoms from the gas": 0.11}, "gap_eV": {"r²SCAN+rVV10": 1.32, "HSE06-D3(BJ)": 2.61}, "dipole_e_Å": -0.27, "other_bonds_since_the_reactants": "Zn114–Br132, Zn116–O121, Zn116–Br131 and Zn119–Br132 formed, and Zn116–O124 and S129–Br132 parted"}, {"state": "the saddle", "is": "a saddle", "energy_eV": -3.11, "lengths_Å": {"Br131–Zn115": 3.01, "S129–O124": 1.53, "S129–Br131": 2.89}, "angles_deg": {"S129–Br131–Zn115": 82, "Br131–S129–O124": 99}, "imaginary_wavenumber_per_cm": 18, "bonded_neighbours_Å": {"Zn115": "O123 1.87, O107 1.92, O110 1.96", "O124": "S129 1.53, Zn100 2.13, Zn99 2.15", "S129": "O130 1.44, O124 1.53", "Br131": "Zn116 2.36"}, "bader_charges_e": {"Zn115": 1.26, "O124": -1.33, "S129": 2.3, "Br131": -0.47, "sum over the atoms from the gas": 0.12}, "gap_eV": {"r²SCAN+rVV10": 1.31, "HSE06-D3(BJ)": 2.61}, "dipole_e_Å": -0.26, "other_bonds_since_the_reactants": "Zn114–Br132, Zn116–O121, Zn116–Br131 and Zn119–Br132 formed, and Zn116–O124 and S129–Br132 parted"}, {"state": "the path's end", "is": "a minimum", "energy_eV": -3.11, "lengths_Å": {"Br131–Zn115": 2.8, "S129–O124": 1.53, "S129–Br131": 2.96}, "bonded_neighbours_Å": {"Zn115": "O123 1.88, O107 1.94, O110 1.97, Br131 2.80", "O124": "S129 1.53, Zn100 2.13, Zn99 2.16", "S129": "O130 1.44, O124 1.53", "Br131": "Zn116 2.39, Zn115 2.80"}, "bader_charges_e": {"Zn115": 1.26, "O124": -1.33, "S129": 2.3, "Br131": -0.48, "sum over the atoms from the gas": 0.12}, "gap_eV": {"r²SCAN+rVV10": 1.31, "HSE06-D3(BJ)": 2.61}, "dipole_e_Å": -0.23, "other_bonds_since_the_reactants": "Zn114–Br132, Zn116–O121, Zn116–Br131 and Zn119–Br132 formed, and Zn116–O124 and S129–Br132 parted"}]}, "structures": {"about": "Positions in Å of the reacting groups and the atoms that hold them, with the vacuum along +z. The minima and saddles are r²SCAN+rVV10's. The slab is periodic in its plane, so two bonded atoms may be printed a cell apart.", "the path's start": "Zn99 -1.06 8.06 14.34; Zn100 0.74 11.03 14.42; O107 -3.79 9.98 14.41; O110 -5.46 7.22 14.37; Zn114 0.45 5.56 15.31; Zn115 -3.94 8.18 15.01; Zn116 -3.17 11.50 15.46; Zn119 2.08 8.06 15.28; O123 -2.40 7.20 15.34; O124 -0.58 9.80 15.51; S129 -0.43 9.74 17.04; O130 0.77 10.41 17.45; Br131 -2.31 11.69 17.62; Br132 0.77 7.10 17.30", "the saddle": "Zn99 -1.08 8.03 14.29; Zn100 0.71 11.02 14.46; O107 -3.83 9.97 14.26; O110 -5.41 7.26 14.43; Zn114 0.47 5.56 15.29; Zn115 -3.92 8.29 15.18; Zn116 -3.23 11.44 15.44; Zn119 2.11 8.07 15.25; O123 -2.39 7.22 15.35; O124 -0.60 9.73 15.52; S129 -0.71 9.46 17.02; O130 0.04 10.45 17.75; Br131 -3.47 10.22 17.44; Br132 0.93 7.15 17.31", "the path's end": "Zn99 -1.09 8.03 14.28; Zn100 0.71 11.02 14.45; O107 -3.83 9.97 14.24; O110 -5.40 7.26 14.44; Zn114 0.46 5.56 15.27; Zn115 -3.93 8.31 15.24; Zn116 -3.25 11.42 15.43; Zn119 2.11 8.07 15.24; O123 -2.40 7.22 15.34; O124 -0.60 9.72 15.52; S129 -0.72 9.45 17.02; O130 -0.02 10.46 17.77; Br131 -3.59 10.09 17.37; Br132 0.93 7.19 17.31"}, "notes_on_the_results": {"doubts": ["At the path's start S129–Br131 parted already. No saddle was located for that, and one may lie higher.", "By the path's start, Zn114–Br132 and Zn119–Br132 formed, and S129–Br132 parted too. The equation doesn't show that, and the energies include it.", "Another proposed path, which might be lower, came to nothing in DFT. It reacted in another way first.", "By the saddle, Zn114–Br132 and Zn119–Br132 formed, and S129–Br132 parted too. The equation doesn't show that, so the barrier may be partly another reaction's.", "The scan of the way into the adduct rose to about the highest given state's energy or above, and the way in from beyond its end wasn't calculated. So a higher saddle further out isn't ruled out."]}, "run_times": ["search for a molecule's low forms with the learned potential OrbMol-v2 (4 atoms): 17 s on 8 vCPUs (AMD EPYC).", "search for the step's paths with the learned potential PET-MAD and D3(BJ), 2 runs (132 atoms): 2,893 to 3,048 s each on 16 vCPUs (AMD EPYC).", "r²SCAN+rVV10 relaxation, with the learned potential PET-MAD choosing the steps, 8 runs (128 to 132 atoms): 41 to 153 s each on 16 vCPUs (AMD EPYC, Intel Xeon).", "r²SCAN+rVV10 single point, with a search for lower electronic states, 11 runs (128 to 132 atoms): 71 to 183 s each on 16 vCPUs (AMD EPYC, AMD EPYC 9755, Intel Xeon, Intel Xeon 6975P-C).", "r²SCAN+rVV10 relaxation of a molecule in the DFT code, with the learned potential PET-MAD choosing the steps (4 atoms): 22 s on 8 vCPUs (Intel Xeon).", "r²SCAN+rVV10 single point of a molecule in the DFT code, with a search for lower electronic states (4 atoms): 30 s on 8 vCPUs (AMD EPYC 9755).", "r²SCAN+rVV10 search for saddles and their ends in the DFT code, with the learned potential PET-MAD choosing the steps, 3 runs (132 atoms): 1,289 to 5,356 s each on 16 vCPUs (AMD EPYC, Intel Xeon).", "search for the lowest product with the learned potential PET-MAD and D3(BJ) (132 atoms): 449 s on 16 vCPUs (AMD EPYC).", "rev-vdW-DF2 single point of a molecule in the DFT code, with a search for lower electronic states (4 atoms): 13 s on 8 vCPUs (AMD EPYC).", "RPBE single point of a molecule in the DFT code, with a search for lower electronic states (4 atoms): 9 s on 8 vCPUs (AMD EPYC).", "HSE06-D3(BJ) single point of a molecule in the DFT code, with a search for lower electronic states (4 atoms): 25 s on 8 vCPUs (Intel Xeon).", "ωB97M-V single point of a molecule in the DFT code, with a search for lower electronic states (4 atoms): 37 s on 8 vCPUs (AMD EPYC).", "rev-vdW-DF2 single point, with a search for lower electronic states, 2 runs (128 to 132 atoms): 66 to 76 s each on 16 vCPUs (AMD EPYC).", "RPBE single point, with a search for lower electronic states, 2 runs (128 to 132 atoms): 46 to 82 s each on 16 vCPUs (AMD EPYC, Intel Xeon).", "HSE06-D3(BJ) single point, with a search for lower electronic states, 2 runs (128 to 132 atoms): 14 to 16 s each on one H100.", "ωB97M-V single point, with a search for lower electronic states, 2 runs (128 to 132 atoms): 28 to 30 s each on one H100.", "r²SCAN+rVV10 force constants by finite differences in the DFT code, 6 runs (128 to 132 atoms): 401 to 1,501 s each on 16 vCPUs (AMD EPYC, AMD EPYC 9755, Intel Xeon, Intel Xeon 6975P-C, Intel Xeon Platinum 8488C).", "r²SCAN+rVV10 force constants by finite differences in the DFT code (4 atoms): 52 s on 8 vCPUs (AMD EPYC).", "rev-vdW-DF2 single points on 3 structures in the DFT code, with a search for lower electronic states (132 atoms): 148 s on 16 vCPUs (AMD EPYC).", "RPBE single points on 3 structures in the DFT code, with a search for lower electronic states (132 atoms): 363 s on 16 vCPUs (Intel Xeon Platinum 8259CL).", "HSE06-D3(BJ) single points on 3 structures in the DFT code, with a search for lower electronic states (132 atoms): 56 s on one H100.", "ωB97M-V single points on 3 structures in the DFT code, with a search for lower electronic states (132 atoms): 97 s on one H100."]}